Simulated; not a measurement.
{"formula": "SrRh2GaSi", "space_group": "P4/nmm", "property": "relaxed structure and formation energy", "method": {"name": "r²SCAN", "program": "dft", "known_error": "On alloys and other crystals with few anions or none in our tests, it missed measured formation enthalpies by 0.05 eV per atom and volumes by 1.5% on average. Its competing phases and elements may have used one too. Put on one zero, their energies agreed within 0.13 meV per atom in nine of ten, but about one magnetic run in fifty ended in another state."}, "notes": ["A learned potential took the relaxation's first steps, and DFT finished it. No distortion of lower symmetry was looked for, except any that an order of spins or orbitals brings, so the crystal may be unstable against one.", "The hull is built from a list of measured and predicted phases of these elements, in the same method. Most of those were relaxed by a learned potential and then loosely by DFT, which in a few left the potential's cell as it was.", "In our tests the cohesive energies of 22 transition metals missed by 0.4 eV per atom on average, and a compound carries its elements' errors in proportion.", "The states at the Fermi level are averaged over about 0.1 eV.", "A label such as Rh1 counts that element's sites, in the structure's order.", "The formation energy is relative to fcc Sr (ferromagnetic in r²SCAN, unlike the real metal; the moments lower that metal by about 8 meV per Sr atom), fcc Rh, α-Ga and diamond Si.", "Our list of phases has no other structure of this formula, so none was compared."], "values": {"formation_energy_eV_per_atom": -0.862, "energy_above_hull_meV_per_atom": 13, "cohesive_energy_eV_per_atom": 4.9, "band_gap_eV": 0.0, "states_at_fermi_level_per_eV_per_atom": 0.39, "unenhanced_sommerfeld_coefficient_mJ_per_K2_per_mol_of_atoms": 0.91, "density_g_per_cm3": 7.2, "volume_Å3_per_atom": 18.04, "magnetic_order": "none", "dimensions_of_bonding": 3, "is_polar": false, "nearest_neighbours_Å": {"Rh–Si": 2.42, "Rh–Ga": 2.55, "Sr–Rh": 3.18}, "neighbours": {"Sr": "8 Rh (4 at 3.18 and 4 at 3.29 Å), 4 Si at 3.27 Å and 4 Ga at 3.31 Å [1 more Si at 3.73 Å]", "Rh1": "4 Si at 2.42 Å, 4 Rh at 2.98 Å and 4 Sr at 3.29 Å", "Rh2": "1 Si at 2.44 Å, 4 Ga at 2.55 Å and 4 Sr at 3.18 Å", "Ga": "4 Rh at 2.55 Å, 4 Ga at 2.98 Å and 4 Sr at 3.31 Å [distorted cuboctahedron]", "Si": "5 Rh (4 at 2.42 and 1 at 2.44 Å) and 4 Sr at 3.27 Å [1 more Sr at 3.73 Å]"}, "shortest_distances_of_other_pairs_Å": {"Si–Si": 3.82}, "lowest_mixture_of_other_formulas": [{"formula": "SrRh2Ga2", "space_group": "Fddd", "share_of_atoms": 0.5, "formation_energy_eV_per_atom": -0.768, "structure_is_from": "the Materials Project"}, {"formula": "SrRh2Si2", "space_group": "I4/mmm", "share_of_atoms": 0.5, "formation_energy_eV_per_atom": -0.983, "structure_is_by_analogy": true}], "energy_above_that_mixture_meV_per_atom": 13}, "structure": {"origin_choice": 2, "cell": {"a": 4.215, "c": 10.154}, "sites": [["Sr", "2c", 0.25, 0.25, 0.2491], ["Rh", "2a", 0.75, 0.25, 0], ["Rh", "2c", 0.25, 0.25, 0.6417], ["Ga", "2b", 0.75, 0.25, 0.5], ["Si", "2c", 0.25, 0.25, 0.8822]], "relaxed_in": "r²SCAN", "before_relaxation": {"source": "a calculated one from the Open Quantum Materials Database", "space_group": "P4/nmm", "origin_choice": 2, "cell": {"a": 4.248, "c": 10.201}, "sites": [["Sr", "2c", 0.25, 0.25, 0.248], ["Rh", "2a", 0.75, 0.25, 0], ["Rh", "2c", 0.25, 0.25, 0.6412], ["Ga", "2b", 0.75, 0.25, 0.5], ["Si", "2c", 0.25, 0.25, 0.8816]]}}, "notes_on_the_results": {"notes": ["No lower state came from starting with parallel spins."]}, "run_times": {"relaxation_and_ground_state": ["The learned potential PET-MAD, first guess at the structure, which DFT may not use (10 atoms): 19 s on 4 vCPUs (AMD EPYC).", "r²SCAN single point, 5 runs (10 atoms): from 9 s (196 k-points, light settings) to 16 s (196 k-points, spin-polarised, light settings) on 4 vCPUs (AMD EPYC), summing to 60 s.", "r²SCAN relaxation (10 atoms, 200 k-points, 5 steps): 24 s on 4 vCPUs (AMD EPYC).", "r²SCAN single point with band energies (10 atoms, 256 k-points, bands at 126 k-points): 12 s on 16 vCPUs (AMD EPYC).", "Together these used 10 vCPU-minutes."]}}